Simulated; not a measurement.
{"formula": "Cr(N2H5)2(SO4)2", "space_group": "P-1", "property": "dielectric response", "method": {"name": "r²SCAN+rVV10 finite displacements for the vibrations and the Born charges, by forces and Berry phases, and HSE06 perturbation theory for the electronic permittivity, at 0 K, in its magnetic order", "program": "dft", "known_error": "In our tests of this method on magnetic insulators in which HSE06 gave a value, most of them with a U, the electronic permittivity was typically 5% from the measured one (12 crystals, whose mean errors reached 10%), and the static one typically 7% (15, many measured at room temperature, whose mean errors reached 21%), but no tested crystal was molecular or hydrogen-bonded or was made of layers or chains."}, "notes": ["Perturbation theory here doesn't take r²SCAN with spin, so the electronic permittivity is HSE06's, on the same structure.", "Harmonic stretches of bonds to H lie several per cent above the real ones.", "Any group that turns in the real crystal, and would add to the static permittivity, is held here in one orientation.", "The indices and the reflectance, at normal incidence, hold well below the gap and above the vibrations, and the polarisability is by Clausius and Mossotti's relation. A single permittivity is a mean over directions, and the single index and the reflectance follow from the mean electronic permittivity. The principal indices are listed lowest first, and the birefringence is their spread.", "Tensors have x along a and y in the plane of a and b, and a Born tensor is that of the atom at its site's listed position, with a row for each direction of the field. An element's sites are numbered in the structure's order.", "The listed frequencies are harmonic, at Γ and transverse, with each degenerate set given once. Stability away from Γ wasn't calculated.", "The remaining notes are on the crystal's structure and ground state.", "Without a U, the gap in r²SCAN+rVV10 of a compound with moments on an open d shell can be several times too narrow.", "r²SCAN+rVV10 can choose the wrong magnetic order, or give one to a crystal that really has none."], "values": {"static_permittivity": 6.25, "electronic_permittivity": 2.58, "ionic_permittivity": 3.67, "refractive_index": 1.61, "principal_refractive_indices": [1.592, 1.604, 1.625], "birefringence": 0.033, "reflectance_below_the_gap": 0.054, "electronic_polarisability_Å3_per_formula_unit": 17.5, "static_permittivity_tensor": [[6.37, 0.77, -0.17], [0.77, 6.44, -0.35], [-0.17, -0.35, 5.95]], "electronic_permittivity_tensor": [[2.64, -0.02, 0], [-0.02, 2.55, -0.02], [0, -0.02, 2.56]], "born_charges_e": [{"site": "Cr", "mean": 2.03, "tensor": [[2.33, -0.33, -0.12], [-0.1, 1.91, 0], [0, 0.32, 1.86]]}, {"site": "N1", "mean": -0.46, "tensor": [[-0.32, -0.27, 0.01], [-0.3, -0.45, 0.18], [0.05, 0.05, -0.62]]}, {"site": "N2", "mean": -0.47, "tensor": [[-0.25, -0.19, -0.01], [-0.3, -0.53, 0.06], [0.07, 0.18, -0.63]]}, {"site": "H1", "mean": 0.5, "tensor": [[0.57, 0.32, -0.03], [0.42, 0.66, -0.06], [-0.06, -0.05, 0.27]]}, {"site": "H2", "mean": 0.38, "tensor": [[0.26, 0.01, 0.05], [-0.01, 0.27, -0.05], [0.06, 0.08, 0.6]]}, {"site": "H3", "mean": 0.47, "tensor": [[0.4, -0.07, -0.11], [-0.06, 0.58, 0.09], [-0.03, 0.05, 0.43]]}, {"site": "H4", "mean": 0.57, "tensor": [[0.23, 0.07, -0.07], [0.04, 0.31, -0.17], [-0.17, -0.31, 1.18]]}, {"site": "H5", "mean": 0.61, "tensor": [[0.7, 0.46, 0.07], [0.47, 0.84, 0.06], [-0.01, 0.03, 0.29]]}, {"site": "S", "mean": 3.57, "tensor": [[3.77, 0.09, 0.05], [-0.28, 3.37, 0.19], [-0.25, 0, 3.57]]}, {"site": "O1", "mean": -1.59, "tensor": [[-2.3, 0.18, 0.81], [0.13, -1.12, -0.17], [0.77, -0.14, -1.36]]}, {"site": "O2", "mean": -1.62, "tensor": [[-1.14, -0.1, 0.04], [0, -1.9, -0.5], [0.18, -0.48, -1.82]]}, {"site": "O3", "mean": -1.51, "tensor": [[-1.12, -0.23, -0.04], [-0.07, -1.95, 0.44], [-0.02, 0.54, -1.47]]}, {"site": "O4", "mean": -1.46, "tensor": [[-1.96, -0.09, -0.72], [0.02, -1.05, -0.08], [-0.59, -0.1, -1.36]]}], "infrared_active_frequencies_cm-1": [94, 126, 140, 164, 168, 227, 243, 252, 286, 354, 416, 444, 474, 484, 596, 601, 628, 662, 960, 1020, 1030, 1076, 1092, 1147, 1196, 1364, 1450, 1550, 1614, 1659, 1679, 3071, 3098, 3252, 3398, 3421], "permittivity_that_each_adds": [0.19, 0.55, 0.18, 0.21, 0.47, 0.39, 0.38, 0.27, 0.09, 0.14, 0.06, 0.01, 0.02, 0.02, 0.03, 0.04, 0.07, 0.01, 0.03, 0.02, 0.13, 0.13, 0.09, 0.03, 0.0, 0.0, 0.0, 0.01, 0.0, 0.0, 0.01, 0.02, 0.02, 0.01, 0.0, 0.01], "other_optical_frequencies_cm-1": [80, 107, 122, 140, 163, 205, 228, 232, 256, 295, 411, 424, 439, 468, 595, 607, 620, 643, 962, 1011, 1039, 1083, 1142, 1151, 1200, 1354, 1456, 1552, 1607, 1666, 1677, 3065, 3079, 3254, 3399, 3419], "highest_polar_longitudinal_frequency_cm-1": 3437}, "structure": {"cell": {"a": 5.473, "b": 5.623, "c": 7.176, "alpha": 92.65, "beta": 103.06, "gamma": 97.25}, "sites": [["Cr", "1a", 0, 0, 0], ["N", "2i", 0.0738, 0.8249, 0.2579], ["N", "2i", 0.2769, 0.6803, 0.279], ["H", "2i", 0.083, 0.2872, 0.7256], ["H", "2i", 0.1238, 0.9413, 0.3784], ["H", "2i", 0.2456, 0.5574, 0.1632], ["H", "2i", 0.2929, 0.5936, 0.4053], ["H", "2i", 0.4442, 0.7954, 0.2866], ["S", "2i", 0.3412, 0.7417, 0.7731], ["O", "2i", 0.1307, 0.7241, 0.8782], ["O", "2i", 0.2938, 0.5212, 0.6413], ["O", "2i", 0.3283, 0.9553, 0.6603], ["O", "2i", 0.4131, 0.2443, 0.0887]], "relaxed_in": "r²SCAN+rVV10", "starting_structure": "a measured one from the Crystallography Open Database"}, "ground_state": {"method": "r²SCAN+rVV10", "program": "dft", "energy_above_hull_meV_per_atom": 143, "magnetic_order": "antiferromagnetic"}, "notes_on_the_results": {"notes": ["Of the 3.67 that the ions add to the mean permittivity, 0.55 comes from the vibration at 126 cm⁻¹ (kinetic energy 76% O and 11% Cr), 0.47 from that at 168 cm⁻¹ (58% O, 23% Cr and 12% N) and 0.39 from that at 227 cm⁻¹ (51% N, 18% O, 13% H and 13% Cr). The lowest vibration that adds 0.1 or more is at 94 cm⁻¹ (73% O and 17% Cr), and adds 0.19. The polar vibrations' mean frequency, weighted by what each adds and taken over inverse squares, is 181 cm⁻¹.", "The lowest optical vibration's kinetic energy is 55% O, 25% S and 16% N, and the highest one's 93% H.", "The structure's symmetry forbids piezoelectricity.", "For comparison, the crystal was relaxed again and calculated wholly in PBEsol, with a U of 2.8 eV on Cr, without dispersion forces. Its volume there is 2.7% larger. Its gap on the k-mesh is then 2.67 eV. That gives a mean electronic permittivity of 2.77 and a static one of 6.92, with the lowest vibration at 79 cm⁻¹. That relaxation, and any run in PBEsol with phonons or Berry phases, count in this record's times, but not in its values."]}, "run_times": {"this_property": ["r²SCAN+rVV10 finite-difference Γ-point phonons with their ground state (50 atoms, 40 k-points, spin-polarised): 40 min on 16 vCPUs (Intel Xeon).", "r²SCAN+rVV10 single point with Berry-phase polarisation, 76 runs (50 atoms, 4×4×4 k-mesh, spin-polarised): 21 s to 1.7 min each on 16 vCPUs (Intel Xeon), summing to 85 min.", "HSE06 single point (50 atoms, 12 k-points, spin-polarised): 47 s on 16 vCPUs (Intel Xeon).", "HSE06 DFPT permittivity and Born charges with their ground state (50 atoms, 12 k-points, further k-points of its own for the field's response, spin-polarised): 8.4 min on 32 vCPUs (Intel Xeon).", "PBEsol+U single point, 2 runs (50 atoms, 24 k-points, spin-polarised): 15 to 29 s each on 16 vCPUs (Intel Xeon).", "PBEsol+U search for the lowest filling of the orbitals (50 atoms, 8 k-points, spin-polarised, light settings): 17 s on 4 vCPUs (Intel Xeon).", "PBEsol+U relaxation, 2 runs (50 atoms, spin-polarised): 39 s (96 k-points, 2 steps) and 45 s (24 k-points, 11 steps) on 16 vCPUs (Intel Xeon).", "PBEsol+U single point with band energies, 2 runs (50 atoms, 96 k-points, spin-polarised): 43 s (bands at 46 k-points) and 63 s (bands at 104 k-points) on 16 vCPUs (Intel Xeon).", "PBEsol+U DFPT Γ-point phonons, permittivity and Born charges with their ground state (50 atoms, 40 k-points, further k-points of its own for the field's response, spin-polarised): 6.2 min on 16 vCPUs (Intel Xeon).", "Together these used 41 vCPU-hours."]}}